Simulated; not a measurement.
{"formula": "K3Ca2TaO6", "space_group": "C2/m", "property": "effective masses", "method": {"name": "r²SCAN without spin–orbit coupling or phonons, as the bare bands' conductivity masses, averaged over each edge's carriers at 300 K", "program": "The DFT code and BoltzTraP2 26.3.1", "known_error": "We have no test on bands as narrow as its holes', whose masses depend strongly on the functional, and whose real carriers often hop as small polarons, while in our tests the electrons' masses of 12 semiconductors were 8% off HSE06's."}, "notes": ["A carrier's mass is the harmonic mean over directions.", "The distance to the next band is the least at one k-point, among the states within 0.1 eV of the edge.", "Coordinates of k are in the reciprocal axes of the conventional cell.", "The remaining notes are on the crystal's structure and ground state.", "In a wide-gap oxide of Ti, V, Nb, Ta, Mo or W, the gap in r²SCAN is typically 0 to 15% below the measured edge of absorption, by our tests."], "structure": {"cell": {"a": 5.83, "b": 10.084, "c": 6.398, "beta": 107.72}, "sites": [["K", "2a", 0, 0, 0], ["K", "4g", 0, 0.3303, 0], ["Ca", "4h", 0, 0.1665, 0.5], ["Ta", "2d", 0, 0.5, 0.5], ["O", "4i", 0.2728, 0, 0.6847], ["O", "8j", 0.2063, 0.3552, 0.6841]], "relaxed_in": "r²SCAN", "starting_structure": "a calculated one from the Alexandria database"}, "values": {"electron_mass_mₑ": 0.9, "electron_masses_by_direction_mₑ": {"at 5° from [101]": 0.7, "along b": 0.87, "along [10−1]": 1.3}, "electron_density_of_states_mass_mₑ": 1.1, "effective_density_of_conduction_states_at_300_K_per_cm3": 3e+19, "conduction_bottom_at": "zone-boundary point k = (0, 1, 0)", "distance_to_the_next_conduction_band_eV": 0.55, "hole_mass_mₑ": 4.7, "hole_masses_by_direction_mₑ": {"at 6° from a": 3.3, "along b": 4.3, "at 6° from the normal to the ab plane": 10}, "hole_density_of_states_mass_mₑ": 13, "effective_density_of_valence_states_at_300_K_per_cm3": 1.2e+21, "valence_top_at": "near k = (0.1, 1, 0.33)", "distance_to_the_next_valence_band_eV": 0.0}, "ground_state": {"method": "r²SCAN", "program": "dft", "energy_above_hull_meV_per_atom": 0, "magnetic_order": "none"}, "run_times": {"this_property": ["r²SCAN single point with band energies, 2 runs (12 atoms, 60 k-points): 13 s (bands at 1 k-point) and 22 s (bands at 88 k-points) on 4 vCPUs (Intel Xeon).", "r²SCAN single point with band energies, 4 runs (12 atoms, 60 k-points): from 6 s (bands at 259 k-points) to 21 s (bands at 320 k-points) on 16 vCPUs, summing to 45 s.", "BoltzTraP2, band interpolation and Boltzmann transport (12 atoms, 8 bands, 589 irreducible k-points): 15 s on 4 vCPUs (AMD EPYC).", "Together these used 15 vCPU-minutes."]}}